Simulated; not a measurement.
{"formula": "Pd5Cu2Au", "space_group": "Immm", "property": "relaxed structure and formation energy", "method": {"name": "r²SCAN", "program": "dft", "known_error": "On alloys and other crystals with few anions or none in our tests, it missed measured formation enthalpies by 0.05 eV per atom and volumes by 1.5% on average. Its competing phases and elements may have used any of our builds. Put on one zero, their energies agreed within 0.13 meV per atom in nine of ten, but about one magnetic run in fifty ended in another state."}, "notes": ["A learned potential took the relaxation's first steps, and DFT finished it. No distortion of lower symmetry was looked for, except any that an order of spins or orbitals brings, so the crystal may be unstable against one.", "The values with spin–orbit coupling rest on a further run, with no atom moved. All the others leave it out.", "The hull is built from a list of measured and predicted phases of these elements, in the same method. Most of those were relaxed by a learned potential and then loosely by DFT, which in a few left the potential's cell as it was.", "In our tests the cohesive energies of 22 transition metals missed by 0.4 eV per atom on average, and a compound carries its elements' errors in proportion.", "The states at the Fermi level are averaged over about 0.1 eV.", "A label such as Pd1 counts that element's sites, in the structure's order.", "The formation energy is relative to fcc Pd (ferromagnetic in r²SCAN, unlike the real metal; the moments lower that metal by about 10 meV per Pd atom), fcc Cu and fcc Au.", "Our list of phases has no other structure of this formula, so none was compared."], "values": {"formation_energy_eV_per_atom": -0.028, "energy_above_hull_meV_per_atom": 62, "cohesive_energy_eV_per_atom": 3.99, "band_gap_eV": 0.0, "states_at_fermi_level_per_eV_per_atom": 0.89, "unenhanced_sommerfeld_coefficient_mJ_per_K2_per_mol_of_atoms": 2.1, "density_g_per_cm3": 12.19, "volume_Å3_per_atom": 14.57, "magnetic_order": "none", "formation_energy_with_spin_orbit_eV_per_atom": -0.03, "band_gap_with_spin_orbit_eV": 0.0, "states_at_fermi_level_with_spin_orbit_per_eV_per_atom": 0.88, "dimensions_of_bonding": 3, "is_polar": false, "nearest_neighbours_Å": {"Pd–Cu": 2.53, "Au–Au": 2.71}, "neighbours": {"Pd1": "2 Cu at 2.58 Å and 10 Pd (2 at 2.71 and 8 at 2.75 Å) [cuboctahedron]", "Pd2": "3 Cu (1 at 2.53 and 2 at 2.69 Å), 7 Pd (3 at 2.71 and 4 at 2.75 Å) and 2 Au at 2.96 Å [anticuboctahedron]", "Cu": "7 Pd (2 at 2.53, 1 at 2.58 and 4 at 2.69 Å), 2 Cu at 2.71 Å and 2 Au at 2.85 Å", "Au": "2 Au at 2.71 Å, 4 Cu at 2.85 Å and 8 Pd at 2.96 Å"}, "lowest_mixture_of_other_formulas": [{"formula": "Pd3Au", "space_group": "Pm-3m", "share_of_atoms": 0.5, "formation_energy_eV_per_atom": -0.055, "structure_is_from": "the Materials Project"}, {"formula": "PdCu", "space_group": "Pm-3m", "share_of_atoms": 0.5, "formation_energy_eV_per_atom": -0.124, "structure_is_from": "the Materials Project"}], "energy_above_that_mixture_meV_per_atom": 62}, "structure": {"cell": {"a": 2.709, "b": 8.454, "c": 10.183}, "sites": [["Pd", "2a", 0, 0, 0], ["Pd", "8l", 0, 0.2662, 0.367], ["Cu", "4i", 0, 0, 0.2533], ["Au", "2d", 0.5, 0, 0.5]], "relaxed_in": "r²SCAN", "before_relaxation": {"source": "a calculated one from the Alexandria database", "space_group": "Immm", "cell": {"a": 2.742, "b": 8.574, "c": 10.282}, "sites": [["Pd", "2a", 0, 0, 0], ["Pd", "8l", 0, 0.2666, 0.367], ["Cu", "4i", 0, 0, 0.2536], ["Au", "2d", 0.5, 0, 0.5]]}}, "notes_on_the_results": {"notes": ["No lower state came from starting with parallel or opposed spins. The first, coarse run had moments, which died in the relaxation."]}, "run_times": {"relaxation_and_ground_state": ["The learned potential PET-MAD, first guess at the structure, which DFT may not use (8 atoms): 14 s on 4 vCPUs (Intel Xeon).", "r²SCAN single point, 10 runs (8 atoms): from 8 s (324 k-points, light settings) to 40 s (324 k-points, spin-polarised, light settings) on 4 vCPUs, summing to 3.7 min.", "r²SCAN single point, 2 runs (spin-polarised, light settings): 11 s (8 atoms, 324 k-points) and 43 s (16 atoms, 270 k-points) on 16 vCPUs (Intel Xeon).", "r²SCAN relaxation, 2 runs (8 atoms, 375 k-points, spin-polarised, 6 steps): 19 to 25 s each on 16 vCPUs (Intel Xeon).", "r²SCAN single point with band energies (8 atoms, 375 k-points, bands at 306 k-points): 19 s on 16 vCPUs (Intel Xeon).", "r²SCAN single point with density of states (8 atoms, 192 k-points, 1,536-point k-mesh for the density of states): 13 s on 16 vCPUs (Intel Xeon).", "r²SCAN+SOC single point with density of states (8 atoms, 192 k-points, 1,536-point k-mesh for the density of states): 32 s on 16 vCPUs (Intel Xeon).", "Together these used 59 vCPU-minutes."]}}